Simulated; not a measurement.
{"formula": "Fr3Ca2I2Cl5", "space_group": "I4/mmm", "property": "band gap", "method": {"name": "HSE06, without phonons or spin–orbit coupling, but for the values that name the coupling", "program": "dft"}, "notes": ["The change that spin–orbit coupling makes to the gap is from HSE06 made self-consistent with it.", "The remaining notes are on the crystal's structure and ground state.", "Nearly all the compounds of Fr from which the hull is built are copies of like elements' compounds, so a missing competing phase is likelier than usual."], "values": {"band_gap_eV": 5.3, "gap_type": "direct", "valence_top_at": "Γ", "conduction_bottom_at": "Γ", "least_direct_gap_eV": 5.3, "band_gap_with_spin_orbit_eV": 4.91, "least_direct_gap_with_spin_orbit_eV": 4.91}, "structure": {"cell": {"a": 5.446, "c": 29.773}, "sites": [["Fr", "2a", 0, 0, 0], ["Fr", "4e", 0, 0, 0.1736], ["Ca", "4e", 0, 0, 0.4095], ["I", "4e", 0, 0, 0.3046], ["Cl", "2b", 0, 0, 0.5], ["Cl", "8g", 0, 0.5, 0.0883]], "relaxed_in": "r²SCAN+rVV10", "starting_structure": "a guess, made by putting other elements into another crystal's structure, with its cell estimated from like compounds, by learned potentials and a fit to DFT's volumes"}, "ground_state": {"method": "r²SCAN+rVV10", "program": "dft", "energy_above_hull_meV_per_atom": 0, "band_gap_eV": 4.83, "band_gap_with_spin_orbit_eV": 4.48, "magnetic_order": "none"}, "notes_on_the_results": {"on_the_method": {"known_error": "In our tests on ten ionic halides to which it gave 4 to 6 eV, HSE06 was 1.1 to 2.6 eV narrower than the measured band gap."}}, "run_times": {"this_property": ["HSE06 single point with band energies (12 atoms, 25 k-points, bands at 4 k-points): 23 s on 32 vCPUs (Intel Xeon).", "HSE06 single point (12 atoms, 9 k-points): 6 s on 16 vCPUs (AMD EPYC).", "HSE06+SOC single point (12 atoms, 9 k-points): 3.2 min on 32 vCPUs (Intel Xeon).", "Together these used 1.9 vCPU-hours."]}}